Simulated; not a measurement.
{"formula": "Ca2CrNbO6", "space_group": "P2_1/c", "property": "lattice thermal conductivity", "of": {"temperature_K": 300}, "method": {"name": "the phonons' Boltzmann equation with three-phonon, four-phonon and isotope scattering but none by spins, and wave-like tunnelling between branches, on forces from r²SCAN+U", "program": "The DFT code, phono3py 4.13 and FourPhonon 1.3, with our own scripts for the force constants", "known_error": "In our test of r²SCAN near 300 K on 44 crystals that are bonded in three dimensions, it lay typically 13% above single crystals' measured values and 50% above polycrystals', and one in ten was off by a factor of 2. None of those was a metal or a magnet, or held hydrogen."}, "notes": ["The crystal is taken as perfectly ordered, and any mixing of its elements on one kind of site, as in a solid solution, would usually lower the conductivity, and greatly if their masses differ widely.", "The conductivity is a mean over directions, for the perfect lattice as it is at 0 K, whether or not that survives to this temperature.", "The force constants were fitted to the forces in 70 randomly displaced supercells, with Born charges found by perturbation theory with PBEsol+U, on the crystal as relaxed in that, with a U of 2.8 eV on Cr.", "The forces are those of the antiferromagnetic state that was calculated, at 0 K. Heat that the spins carry is left out, and so is their scattering of phonons. That scattering would lower the lattice's part, above all where the spins are disordered. In our test at 300 K, MnF₂, MnO and MnTe, and NiO and Fe₂O₃ with a U, came out at 0.7 to 1.4 times their measured conductivities, but Cr₂O₃ at 3.4 times.", "The strongest bonds set the cubic forces' share, which says little of a loosely held atom.", "The carriers' medians are weighted by the heat that each mode carries, and that of the free path needn't be the product of the other two. These medians follow whichever modes still carry the heat, so more scattering can raise them.", "Branches are counted from the lowest at each wavevector.", "The phonons' mesh has 315 wavevectors, and a listed mode's share of the heat is that of all its equivalent wavevectors together. The modes nearest Γ also stand for the longer waves that the mesh misses, so their shares, and those of the lowest frequencies, depend on the mesh.", "Tunnelling between branches is in the conductivity, and is left out of the shares of the heat and of the medians.", "The grains' walls are taken to scatter every phonon. The values by axis within one grain have the bulk crystal's tunnelling.", "An element's sites are numbered in the order in which the structure lists them.", "The heat capacity and the diffusivity too are the vibrations' alone.", "Wavevectors q are in the reciprocal axes of the conventional cell.", "The remaining notes are on the crystal's structure and ground state.", "In our tests on oxides, the gap in r²SCAN with a U missed measured ones by 0.5 eV on average, and was about as often too wide as too narrow.", "r²SCAN+U can choose the wrong magnetic order, or give one to a crystal that really has none."], "structure": {"cell": {"a": 5.403, "b": 5.518, "c": 9.39, "beta": 124.93}, "sites": [["Ca", "4e", 0.2382, 0.0462, 0.7486], ["Cr", "2a", 0, 0, 0], ["Nb", "2d", 0.5, 0, 0.5], ["O", "4e", 0.1634, 0.2069, 0.4573], ["O", "4e", 0.2494, 0.7084, 0.4551], ["O", "4e", 0.3339, 0.0234, 0.25]], "relaxed_in": "r²SCAN+U (U = 1 eV on Cr)", "starting_structure": "a calculated one from the Open Quantum Materials Database"}, "values": {"conductivity_W_per_m_K": 7.3, "conductivity_by_axis_W_per_m_K": {"a": 7.3, "b": 6.7, "c": 7.4}, "principal_conductivities_W_per_m_K": [6.7, 7.1, 8.1], "isotopically_pure_conductivity_W_per_m_K": 7.3, "conductivity_in_100_nm_grains_W_per_m_K": 4.9, "conductivity_by_axis_within_one_100_nm_grain_W_per_m_K": {"a": 4.9, "b": 4.6, "c": 5.0}, "frequency_below_which_heat_is_carried_in_100_nm_grains_cm-1": {"50%": 100, "90%": 298}, "percent_of_heat_by_the_lowest_three_branches_in_100_nm_grains": 62, "lattice_thermal_diffusivity_mm2_per_s": 2.6, "isochoric_heat_capacity_MJ_per_m3_K": 2.79, "heat_carriers": {"median_free_path_nm": 48, "median_speed_km_per_s": 4.0, "median_lifetime_ps": 9.5, "percent_of_heat_capacity_that_carries_half_the_heat": 0.52}, "frequency_below_which_heat_is_carried_cm-1": {"50%": 82, "90%": 235}, "percent_of_heat_by_frequency_cm-1": {"0 to 50": 18, "50 to 100": 47, "100 to 150": 15, "150 to 200": 6, "200 to 250": 5, "250 to 300": 3, "300 to 350": 2, "over 350": 4}, "percent_of_heat_by_branch": {"1": 26, "2": 22, "3": 26, "4": 2, "5": 3, "6": 1, "7 to 60": 20}, "modes_that_carry_the_most_heat": [{"branch": 3, "at": "q = (1/9, 0, 0)", "equivalent_wavevectors": 2, "frequency_cm-1": 67, "speed_km_per_s": 7.8, "lifetime_ps": 23, "percent_of_heat": 4.3}, {"branch": 3, "at": "q = (0, 1/7, 1/5)", "equivalent_wavevectors": 4, "frequency_cm-1": 100, "speed_km_per_s": 7.8, "lifetime_ps": 11, "percent_of_heat": 3.4}, {"branch": 3, "at": "q = (1/9, 0, −1/5)", "equivalent_wavevectors": 2, "frequency_cm-1": 63, "speed_km_per_s": 7.8, "lifetime_ps": 20, "percent_of_heat": 3.3}, {"branch": 3, "at": "q = (0, 1/7, 0)", "equivalent_wavevectors": 2, "frequency_cm-1": 69, "speed_km_per_s": 7.6, "lifetime_ps": 16, "percent_of_heat": 3.2}, {"branch": 3, "at": "q = (1/9, 1/7, 0)", "equivalent_wavevectors": 4, "frequency_cm-1": 98, "speed_km_per_s": 7.4, "lifetime_ps": 9.5, "percent_of_heat": 2.8}, {"branch": 3, "at": "q = (0, 0, 1/5)", "equivalent_wavevectors": 2, "frequency_cm-1": 74, "speed_km_per_s": 8.2, "lifetime_ps": 14, "percent_of_heat": 2.8}, {"branch": 3, "at": "q = (1/9, 1/7, −1/5)", "equivalent_wavevectors": 4, "frequency_cm-1": 96, "speed_km_per_s": 7.5, "lifetime_ps": 8.9, "percent_of_heat": 2.6}, {"branch": 1, "at": "q = (0, 0, 1/5)", "equivalent_wavevectors": 2, "frequency_cm-1": 39, "speed_km_per_s": 4.3, "lifetime_ps": 39, "percent_of_heat": 2.2}], "heat_capacity_weighted_anharmonic_linewidth_percent_of_frequency": 1.7, "cubic_forces_at_classical_thermal_displacements_percent_of_harmonic": 14, "four_phonon_percent_of_heat_carrying_phonons_scattering": 8, "tunnelling_percent_of_conductivity": 8}, "ground_state": {"method": "r²SCAN+U", "program": "dft", "energy_above_hull_meV_per_atom": 0, "magnetic_order": "antiferromagnetic"}, "notes_on_the_results": {"notes": ["The direction of the lowest principal value lies along b.", "The conductivity would be 8% higher without four-phonon scattering, and unchanged in the relaxation-time approximation.", "Our own correction for the longest sound waves, which phono3py's mesh samples poorly, gives 17% of the conductivity.", "Tunnelling isn't calculated again for the mean values without four-phonon scattering, with one isotope of each element and in grains, but is held at 0.59 W/(m K).", "By the fitted force constants, the lowest optical mode at Γ is 119 cm⁻¹, moving the atoms mostly along a, with 43% of its kinetic energy on Nb, 30% on Ca and 20% on O (11% on O1); and the lowest mode of the waves that double the cell, at q = (0, 0, 1/2), is 87 cm⁻¹, moving the atoms mostly along a, with 35% of its kinetic energy on Nb, 27% on O (11% on O1), 25% on Ca and 14% on Cr.", "A separate calculation of its harmonic spectrum, by frozen waves, found no imaginary mode at its own wavevectors."]}, "run_times": {"this_property": ["Drawing of randomly displaced supercells: 1 s on 4 vCPUs (AMD EPYC).", "r²SCAN+U single point, 74 runs (spin-polarised): from 16 s (80 atoms, 4 k-points) to 69 s (100 atoms, 6 k-points) on 16 vCPUs (AMD EPYC), summing to 36 min.", "PBEsol+U single point (20 atoms, 36 k-points, spin-polarised): 15 s on 4 vCPUs (AMD EPYC).", "PBEsol+U single point (20 atoms, 200 k-points, spin-polarised): 32 s on 16 vCPUs (AMD EPYC).", "PBEsol+U relaxation (20 atoms, 36 k-points, spin-polarised, 5 steps): 10 s on 16 vCPUs (AMD EPYC).", "PBEsol+U single point with band energies, 3 runs (20 atoms, 200 k-points, spin-polarised): from 16 s (bands at 15 k-points) to 32 s (bands at 153 k-points) on 16 vCPUs (AMD EPYC), summing to 77 s.", "PBEsol+U DFPT permittivity and Born charges with their ground state (20 atoms, 72 k-points, 288-point k-mesh for the field's response in a reduced basis, spin-polarised): 7.0 min on 16 vCPUs (AMD EPYC).", "phono3py and FourPhonon, phonon Boltzmann transport with three-phonon scattering and randomly sampled four-phonon processes, after a fit of force constants to given forces (20 atoms, 315 three-phonon q-points): 6.9 min on 16 vCPUs (AMD EPYC).", "Together these used 14 vCPU-hours."]}}